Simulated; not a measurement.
{"formula": "Ge2SeS", "space_group": "Pmc2_1", "property": "dielectric response", "method": {"name": "r²SCAN perturbation theory for the field, and r²SCAN+rVV10 finite displacements for the vibrations, at 0 K", "program": "dft", "known_error": "In our tests against measurements, in r²SCAN, electronic permittivities of main-group and closed-shell compounds were typically 4% too high (65 crystals), and static ones under 20 were 4% off (85, mostly measured at room temperature)."}, "notes": ["In our tests on crystals that have gaps under 1.5 eV and no Pb or Bi, the electronic permittivity was up to 40% off.", "The indices and the reflectance, at normal incidence, hold well below the gap and above the vibrations, and the polarisability is by Clausius and Mossotti's relation. A single permittivity is a mean over directions, and the single index and the reflectance follow from the mean electronic permittivity. The principal indices are listed lowest first, and the birefringence is their spread.", "Tensors have x along a and y in the plane of a and b, and a Born tensor is that of the atom at its site's listed position, with a row for each direction of the field. An element's sites are numbered in the structure's order.", "The listed frequencies are harmonic, at Γ and transverse, with each degenerate set given once. Stability away from Γ wasn't calculated.", "The static permittivity is for a cell that keeps its shape, so it leaves out any part from a piezoelectric strain.", "The remaining notes are on the crystal's structure and ground state.", "The gap in r²SCAN+rVV10 is typically 20 to 30% too narrow, by our tests."], "caution": "Some of these results are doubtful; see the notes after them.", "values": {"static_permittivity": 19.4, "electronic_permittivity": 11.8, "ionic_permittivity": 7.57, "refractive_index": 3.44, "principal_refractive_indices": [3.385, 3.421, 3.509], "birefringence": 0.124, "reflectance_below_the_gap": 0.302, "electronic_polarisability_Å3_per_formula_unit": 16.7, "static_permittivity_tensor": [[21.7, 0, 0], [0, 17.4, 0], [0, 0, 19.1]], "electronic_permittivity_tensor": [[12.3, 0, 0], [0, 11.5, 0], [0, 0, 11.7]], "born_charges_e": [{"site": "Ge1", "mean": 2.72, "tensor": [[2.99, 0, 0], [0, 2.14, -1.01], [0, -0.11, 3.03]]}, {"site": "Ge2", "mean": 2.63, "tensor": [[2.91, 0, 0], [0, 2.76, -0.65], [0, 0.22, 2.22]]}, {"site": "Se", "mean": -2.64, "tensor": [[-2.74, 0, 0], [0, -2.57, 1.01], [0, 0.67, -2.62]]}, {"site": "S", "mean": -2.7, "tensor": [[-3.16, 0, 0], [0, -2.32, 0.88], [0, 0.82, -2.63]]}], "infrared_active_frequencies_cm-1": [39, 62, 87, 93, 97, 106, 119, 176, 177, 187, 215, 215, 223, 257, 268, 288, 312], "permittivity_that_each_adds": [0.28, 0.0, 0.11, 0.18, 0.41, 0.23, 0.0, 0.91, 1.76, 0.17, 0.05, 1.03, 1.26, 0.46, 0.16, 0.37, 0.18], "other_optical_frequencies_cm-1": [42, 85, 177, 222], "highest_polar_longitudinal_frequency_cm-1": 323}, "structure": {"cell": {"a": 3.703, "b": 4.499, "c": 10.748}, "sites": [["Ge", "2a", 0, 0.1086, 0], ["Ge", "2b", 0.5, 0.3558, 0.2485], ["Se", "2a", 0, 0.2617, 0.7685], ["S", "2b", 0.5, 0.2392, 0.4682]], "relaxed_in": "r²SCAN+rVV10", "starting_structure": "a calculated one from the Materials Project"}, "ground_state": {"method": "r²SCAN+rVV10", "program": "dft", "energy_above_hull_meV_per_atom": 31, "magnetic_order": "none"}, "notes_on_the_results": {"notes": ["Light that passes straight through the layers has indices of 3.385 and 3.509, which differ by 0.124. The least direct gap is only 1.24 eV in r²SCAN, whose gaps are usually too narrow, so the electronic permittivity and the figures that follow from it may be too large. In our tests r²SCAN's ε∞ was 7% above measurement in GaAs, but 29% in Cu₂O, whose band edge has d states.", "For a field straight across the layers the static permittivity is 19.1. Of the 7.57 that the ions add to the mean permittivity, 1.76 comes from the vibration at 177 cm⁻¹ (kinetic energy 51% Se and 48% Ge), 1.26 from that at 223 cm⁻¹ (81% S and 16% Ge) and 1.03 from that at 215 cm⁻¹ (51% Ge and 46% Se). The lowest vibration that adds 0.1 or more is at 39 cm⁻¹ (59% Ge, 29% Se and 12% S), and adds 0.28. The polar vibrations' mean frequency, weighted by what each adds and taken over inverse squares, is 131 cm⁻¹.", "The lowest optical vibration's kinetic energy is 59% Ge, 29% Se and 12% S, and the highest one's 71% S and 26% Ge."]}, "run_times": {"this_property": ["r²SCAN+rVV10 finite-difference Γ-point phonons with their ground state (8 atoms, 120 k-points): 42 s on 16 vCPUs (AMD EPYC).", "r²SCAN DFPT permittivity and Born charges with their ground state (8 atoms, 120 k-points, 360-point k-mesh for the density and further k-points of its own for the field's response): 6.0 min on 4 vCPUs (Intel Xeon Platinum 8488C).", "Together these used 35 vCPU-minutes."]}}